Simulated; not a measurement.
{"formula": "TaNbNi", "space_group": "Fddd", "property": "optical response and colour of a metal", "method": {"name": "r²SCAN", "program": "dft", "known_error": "In our tests on 21 metals, its reflectance near 633 nm missed the measured one by 4 percentage points in the median, but by 19 to 28 in copper, TiN and AuAl₂, and in an earlier test by 38 in VN."}, "notes": ["The spectrum is that of independent particles, without local fields or spin–orbit coupling. The free electrons' damping isn't calculated, but taken as 0.1 eV. The transitions between bands are smeared by 0.1 eV, and their lifetimes, which would smooth peaks and dips, are left out.", "A reflectance is a flat surface's at normal incidence, and the colour is that of its mirror reflection in daylight. They and ε are means over polarisations. The film is free-standing and has that mean ε, and the sunlight is AM1.5G. The sphere is far smaller than the wavelength, and a value for a range is a mean over photon energy.", "The lowest plasmon is taken as the first energy at which ε₁ rises through zero with an ε₂ under 2, or under 5 if that zero is sharp. The strongest peak of energy loss can lie far higher. Over 8 eV ε₁ often grazes zero, so the plasmon can be many eV wide, and another zero could have counted. Its energy hasn't been tested against measurement."], "values": {"unscreened_plasma_energy_of_free_electrons_eV": 2.83, "least_unscreened_plasma_energy_over_polarisations_eV": 2.53, "polarisation_of_plasmon_and_onset": "along b", "lowest_plasmon_eV": 19.91, "interband_onset_eV": null, "reflectance_percent": {"450 nm": 56, "550 nm": 57, "633 nm": 59, "650 nm": 60}, "permittivity_at_633_nm": {"ε1": -2.7, "ε2": 25}, "interband_ε2": {"0.5 eV": 117, "0.75 eV": 83, "1 eV": 61, "1.25 eV": 45, "1.5 eV": 32, "2 eV": 24, "3 eV": 17, "5 eV": 13}, "plasmonic_quality_−ε1/ε2_at_633_nm": 0.11, "colour_CIELAB": {"L*": 81, "a*": 0, "b*": 2, "C*": 2}, "sunlight_absorbed_by_an_opaque_piece_percent": 36, "daylight_through_a_10_nm_film_percent": 18, "width_of_hyperbolic_range_eV": 0.0, "absorption_of_a_small_sphere_in_water_um2_per_um3": {"400 to 700 nm": 13, "700 to 1350 nm": 3.8}, "mean_interband_ε2_from_800_to_2500_nm": 63}, "structure": {"origin_choice": 2, "cell": {"a": 5.059, "b": 8.432, "c": 17.471}, "sites": [["Ta", "16f", 0.125, 0.2974, 0.125], ["Nb", "16g", 0.125, 0.125, 0.5463], ["Ni", "16g", 0.125, 0.125, 0.0014]], "relaxed_in": "r²SCAN", "starting_structure": "a calculated one from the Alexandria database"}, "ground_state": {"method": "r²SCAN", "program": "dft", "energy_above_hull_meV_per_atom": 18, "magnetic_order": "none"}, "notes_on_the_results": {"notes": ["The free electrons' plasma energy is 2.83 eV (2.9 along a, 3.0 along b and 2.5 along c). The plasmon is given for light polarised along b, where the crystal conducts best. With the transitions between bands, the lowest plasmon lies at 19.91 eV, where that polarisation's ε₁ rises through zero and ε₂, with the free electrons' part, is 0.61.", "For light polarised along b, the ε₂ of the transitions between bands is already over 1 at 0.3 eV, the lowest energy that is looked at, so no onset is given. A clear window, in which it stays under 1 just above the plasmon, is looked for only where the plasmon lies under 5 eV.", "At 633 nm, depending on the polarisation, it reflects 60% along a, 61% along b and 57% along c, a contrast of 4 points.", "The absorption of a small sphere of it in water has no strong, clear peak between 0.5 and 5 eV, but rises to 42 μm² per μm³ by 5 eV. The sphere's plasmon needs ε₁ near −3.5 and a small ε₂.", "From 3.06 eV to 3.61 eV, ε₁ is negative for one polarisation and positive for another, and that is the widest of several such stretches. But to count as hyperbolic it has to be larger in size than ε₂ in both, and no such range is 0.05 eV wide. Within that stretch it comes nearest at 3.20 eV, where ε is −3.3 + 16i along a, −0.97 + 16i along b and 1.5 + 16i along c.", "The remaining notes are on the crystal's structure and ground state.", "Another structure of this formula, one from Alexandria in space group Fmmm, lies 18 meV per atom below the crystal."]}, "run_times": {"this_property": ["r²SCAN single point with independent-particle optics (12 atoms, 300 k-points, 150-point k-mesh for the optics, 207 bands, k·p interpolation between the k-points): 5.0 min on 4 vCPUs (Intel Xeon)."]}}